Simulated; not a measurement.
{"material": "amorphous SiO₂/largely crystalline HfO₂ with an oxide layer of 75% Ho and 25% Ge", "family": "dipole layers between amorphous silica and largely crystalline hafnia", "design": {"dopant": "Ho", "codopant": "Ge", "share": 25}, "added_cations_1e14_per_cm2": {"Ge": 1.81, "Ho": 5.44}, "method": "Learned potentials made this structure. NEP89 quenched the two films, and PET-MAD relaxed them, and then, with every mass set to 25 u, melted the middle of the stack at 5000 K, held it at 3200 K for 4.5 ps, cooled it to 1400 K in 9 ps and then to 100 K, and relaxed it. r²SCAN in our DFT code at 500 eV (PAW, Γ point, dipole correction) then relaxed it for up to 12 steps, towards 0.12 eV/Å. Atoms tagged 0 stayed where the potentials put them, and those tagged 2 moved as one body. The undoped stacks' and crystalline oxides' values were calculated beforehand in our DFT code, with the same PAW files. A threshold shift is the vacuum step of a blank, which is the same stack with a layer of HfO₂, less this stack's. The learned potential is poor for open 4f shells, so it melted Y in place of Ho, and only the DFT relaxation tells the two apart. There Ho is trivalent, with its 4f electrons held in the core, so their levels are left out of the gap.", "check_against_measurements": "This method missed its check: for six elements, differences between mean shifts were 0.32 V off, where 0.25 was allowed and predicting no change gives 0.44. That supports a large change's direction, and not its size. The other quantities are unchecked. No measured shift was compared for Ge. No measured shift was compared for Ho.", "limits": "There is no silicon channel, gate metal or fixed charge, and the layer was put at the interface by hand. The potentials have no explicit long-range electrostatics. PET-MAD's energies favour large dipoles more than r²SCAN's do, so it probably exaggerates differences between layers. The slab's free faces can set its gap. The melt's height is fixed by an assumed volume for each oxide, which the added thickness mostly repeats.", "note": "This is one small glass. Its step scatters from glass to glass by 0.6 to 1.2 V, depending on the layer, so only the mean of many is a prediction. A state's shares are as our DFT code divides it among the atoms, and another division would give other shares.", "caution": "Some of these results are doubtful; see the notes after them.", "zero_of_the_shifts": "The blank only adds HfO₂ to HfO₂, which should shift nothing, yet its vacuum step lies 0.26 ± 0.05 V from that of the stack with no layer, for an unknown cause. So the zero of these shifts is unsure by about that much, and those from the blank were mostly more negative than the measured ones.", "threshold_shift_of_all_cells_V": {"mean": -0.332, "standard_error": 0.077, "cells": 127, "mean_from_the_stack_with_no_layer": -0.067}, "r2SCAN": {"vacuum_step_hafnia_less_silica_eV": -0.367, "slab_gap_eV": 3.724, "highest_filled_state_shares": {"Si": 0.0, "O": 0.95, "Hf": 0.02, "Ho": 0.01, "Ge": 0.01}, "lowest_empty_state_shares": {"Si": 0.08, "O": 0.59, "Hf": 0.05, "Ho": 0.25, "Ge": 0.02}, "threshold_shift_V": -1.038, "largest_force_left_eV_per_angstrom": 0.119, "dopants": {"Ge": {"effective_coordination_number": 4.84, "oxygen_bond_angstrom": 1.824, "share_of_its_oxygens_on_Si": 0.3, "share_of_its_oxygens_on_Hf": 0.5}, "Ho": {"effective_coordination_number": 5.24, "oxygen_bond_angstrom": 2.261, "share_of_its_oxygens_on_Si": 0.38, "share_of_its_oxygens_on_Hf": 0.65}}, "Si_O_Si_bridges": 43, "oxygens_on_one_Si": 10, "O_O_bonds": 0}, "structure_from_the_learned_potentials": {"cell_angstrom": [10.5, 10.5, 29.0], "elements": "Si O Si O O Si Si O Si O O O O Si O Si O O O O Si O Si O O Si Si Si O O O O Si O O Si O O O Si O O O Si O Si O O O O O O O Si Si O O O O O O O Si Si Si O Si O O Si O O O Hf O O O Hf Hf O Hf O O O O O O O O O O Hf O O O Hf O O O Hf O O O O O Hf O O O Hf O Hf O Hf Hf O Hf O O O O O Hf Hf O Hf Hf O O O Hf O Hf Hf O O Hf O O O Hf O Hf Hf O O Ho O O O Ge Ho O Ho O O O Ho O Ho Ho Ge O O O", "tags": "000011000110111111111010000111101010110101001101010011001110000000001100122111212212122122211111112122112221221221221211122211112212211221222111111111111111111111111", "positions_angstrom": [[4.75, 7.036, 8.586], [2.42, 5.132, 5.84], [0.911, 1.338, 6.105], [9.968, 1.146, 5.336], [10.482, 7.107, 14.127], [7.349, 5.674, 9.286], [4.015, 5.354, 6.218], [6.361, 6.863, 8.796], [9.177, 10.267, 5.769], [10.082, 8.155, 9.526], [7.116, 1.108, 9.63], [8.077, 5.046, 7.939], [9.106, 4.796, 15.205], [4.487, 0.584, 11.025], [6.58, 4.716, 10.373], [8.888, 7.952, 10.567], [3.153, 4.236, 10.192], [9.261, 7.792, 12.123], [4.58, 0.766, 9.418], [2.039, 8.769, 9.513], [1.794, 4.657, 9.379], [4.184, 5.686, 7.827], [2.999, 8.344, 10.717], [8.884, 2.545, 8.051], [4.571, 6.675, 5.43], [6.017, 2.934, 6.193], [1.333, 4.062, 6.434], [7.383, 0.16, 10.93], [2.759, 7.517, 12.057], [4.774, 4.33, 12.254], [3.666, 9.72, 11.359], [9.097, 10.41, 7.409], [2.584, 9.288, 15.333], [2.568, 8.235, 5.449], [3.862, 1.949, 11.581], [8.727, 3.839, 7.078], [0.306, 9.775, 11.91], [5.931, 0.142, 11.699], [7.56, 3.459, 5.988], [0.656, 3.503, 11.886], [10.188, 4.301, 6.441], [8.53, 0.783, 11.888], [1.618, 2.688, 5.599], [0.97, 7.788, 8.802], [1.495, 6.253, 9.089], [10.106, 0.621, 11.407], [4.386, 8.223, 7.526], [0.444, 1.903, 11.877], [6.209, 0.022, 7.445], [9.931, 0.673, 9.796], [0.701, 8.116, 7.267], [10.209, 9.089, 5.249], [0.613, 4.124, 10.377], [3.526, 3.548, 11.636], [6.171, 10.5, 5.815], [0.667, 1.459, 7.705], [8.411, 6.431, 10.245], [2.165, 3.677, 12.548], [4.236, 7.48, 10.045], [5.818, 1.536, 5.354], [7.659, 10.104, 5.239], [1.819, 3.884, 7.955], [4.148, 8.184, 5.903], [5.887, 1.155, 8.555], [1.2, 8.951, 5.963], [4.926, 4.071, 5.801], [9.696, 1.158, 8.295], [5.078, 9.391, 5.314], [10.044, 4.134, 12.826], [6.292, 4.868, 12.024], [1.77, 10.483, 5.975], [5.759, 2.565, 7.764], [3.853, 6.108, 18.039], [4.26, 2.574, 23.336], [0.26, 9.578, 21.748], [4.144, 7.806, 19.917], [7.326, 2.033, 15.094], [5.322, 9.509, 19.605], [6.926, 7.824, 22.234], [4.201, 0.847, 19.895], [4.262, 6.073, 23.335], [3.117, 0.825, 23.758], [1.281, 9.488, 18.126], [5.559, 7.822, 23.706], [6.576, 4.12, 16.846], [0.262, 6.076, 21.748], [5.51, 9.576, 21.75], [3.905, 2.727, 17.776], [0.307, 4.324, 23.703], [8.036, 2.574, 21.945], [8.038, 6.074, 21.943], [2.631, 4.416, 18.196], [3.991, 9.451, 18.06], [1.315, 6.204, 18.174], [4.17, 2.633, 14.944], [5.242, 6.107, 19.594], [9.3, 0.018, 18.449], [1.094, 0.857, 20.086], [8.366, 4.324, 23.756], [10.489, 6.066, 19.659], [5.507, 2.575, 21.749], [3.118, 7.825, 23.757], [9.391, 4.376, 19.891], [1.426, 7.851, 20.113], [0.257, 2.573, 21.745], [9.511, 2.573, 23.333], [3.115, 4.325, 23.761], [2.249, 7.979, 16.272], [5.557, 4.323, 23.706], [9.514, 9.573, 23.336], [6.837, 0.835, 20.144], [9.511, 6.073, 23.333], [0.31, 0.825, 23.705], [7.854, 4.46, 18.318], [1.675, 4.324, 22.232], [2.788, 9.575, 21.946], [8.86, 3.014, 14.389], [5.51, 6.074, 21.748], [8.655, 2.434, 18.517], [6.919, 9.617, 18.18], [9.363, 8.228, 16.772], [8.368, 0.826, 23.76], [4.262, 9.574, 23.335], [6.925, 0.824, 22.235], [6.206, 1.616, 17.894], [0.117, 9.503, 19.676], [8.035, 7.855, 18.22], [4.122, 4.296, 19.78], [2.785, 2.575, 21.947], [2.789, 6.073, 21.946], [5.17, 2.567, 19.57], [5.558, 0.826, 23.707], [1.674, 0.824, 22.231], [2.73, 7.848, 18.345], [1.241, 2.6, 18.006], [8.037, 9.575, 21.952], [1.676, 7.824, 22.232], [9.368, 7.847, 19.721], [8.368, 7.821, 23.76], [0.309, 7.826, 23.704], [6.924, 4.324, 22.232], [1.406, 4.315, 19.991], [5.713, 2.561, 16.115], [0.03, 2.693, 19.582], [6.737, 6.297, 18.207], [6.351, 6.429, 12.585], [8.776, 5.949, 13.29], [6.646, 4.233, 19.952], [6.656, 7.888, 20.128], [3.975, 9.016, 14.545], [10.354, 8.764, 13.389], [10.214, 10.2, 16.049], [1.254, 9.453, 14.374], [0.262, 6.284, 16.166], [1.892, 4.549, 16.255], [2.398, 0.3, 16.051], [9.246, 5.898, 17.922], [4.68, 7.996, 12.906], [10.368, 1.951, 15.084], [2.677, 0.767, 18.281], [2.1, 2.612, 15.366], [7.693, 0.823, 18.572], [7.43, 4.113, 12.89], [9.172, 9.662, 14.286], [7.769, 9.142, 10.463]]}, "structure_after_r2SCAN": {"cell_angstrom": [10.5, 10.5, 29.0], "elements": "Si O Si O O Si Si O Si O O O O Si O Si O O O O Si O Si O O Si Si Si O O O O Si O O Si O O O Si O O O Si O Si O O O O O O O Si Si O O O O O O O Si Si Si O Si O O Si O O O Hf O O O Hf Hf O Hf O O O O O O O O O O Hf O O O Hf O O O Hf O O O O O Hf O O O Hf O Hf O Hf Hf O Hf O O O O O Hf Hf O Hf Hf O O O Hf O Hf Hf O O Hf O O O Hf O Hf Hf O O Ho O O O Ge Ho O Ho O O O Ho O Ho Ho Ge O O O", "tags": "000011000110111111111010000111101010110101001101010011001110000000001100122111212212122122211111112122112221221221221211122211112212211221222111111111111111111111111", "positions_angstrom": [[4.75, 7.036, 8.586], [2.42, 5.132, 5.84], [0.911, 1.338, 6.105], [9.968, 1.146, 5.336], [10.434, 7.214, 14.018], [7.344, 5.672, 9.286], [4.015, 5.354, 6.218], [6.361, 6.863, 8.796], [9.177, 10.267, 5.769], [10.066, 8.127, 9.509], [7.111, 1.148, 9.618], [8.077, 5.046, 7.939], [9.036, 4.971, 15.126], [4.468, 0.608, 11.013], [6.547, 4.721, 10.35], [8.836, 7.987, 10.521], [3.137, 4.25, 10.189], [9.131, 7.926, 12.094], [4.57, 0.773, 9.403], [2.021, 8.765, 9.54], [1.789, 4.667, 9.371], [4.184, 5.686, 7.827], [3.009, 8.348, 10.727], [8.884, 2.545, 8.051], [4.571, 6.675, 5.43], [6.017, 2.934, 6.193], [1.333, 4.062, 6.434], [7.358, 0.17, 10.896], [2.795, 7.54, 12.08], [4.745, 4.349, 12.233], [3.667, 9.733, 11.346], [9.097, 10.41, 7.409], [2.501, 9.505, 15.242], [2.568, 8.235, 5.449], [3.818, 1.961, 11.568], [8.727, 3.839, 7.078], [0.29, 9.814, 11.866], [5.915, 0.171, 11.675], [7.56, 3.459, 5.988], [0.606, 3.554, 11.856], [10.188, 4.301, 6.441], [8.502, 0.786, 11.851], [1.618, 2.688, 5.599], [0.97, 7.788, 8.802], [1.505, 6.258, 9.059], [10.078, 0.657, 11.391], [4.386, 8.223, 7.526], [0.385, 1.959, 11.85], [6.209, 0.022, 7.445], [9.93, 0.674, 9.782], [0.701, 8.116, 7.267], [10.209, 9.089, 5.249], [0.583, 4.157, 10.341], [3.488, 3.563, 11.642], [6.171, 10.5, 5.815], [0.667, 1.459, 7.705], [8.388, 6.437, 10.265], [2.111, 3.721, 12.522], [4.214, 7.473, 10.029], [5.818, 1.536, 5.354], [7.659, 10.104, 5.239], [1.819, 3.884, 7.955], [4.148, 8.184, 5.903], [5.887, 1.155, 8.555], [1.2, 8.951, 5.963], [4.926, 4.071, 5.801], [9.696, 1.158, 8.295], [5.078, 9.391, 5.314], [9.994, 4.231, 12.763], [6.243, 4.924, 11.993], [1.77, 10.483, 5.975], [5.759, 2.565, 7.764], [3.754, 6.329, 17.882], [4.142, 2.809, 23.155], [0.142, 9.812, 21.567], [4.048, 8.035, 19.749], [7.227, 2.189, 15.028], [5.222, 9.742, 19.428], [6.808, 8.059, 22.052], [4.094, 1.08, 19.731], [4.145, 6.308, 23.154], [2.999, 1.06, 23.577], [1.166, 9.715, 17.952], [5.441, 8.057, 23.525], [6.443, 4.337, 16.64], [0.144, 6.311, 21.566], [5.393, 9.811, 21.568], [3.77, 2.939, 17.59], [0.19, 4.559, 23.522], [7.918, 2.809, 21.763], [7.921, 6.309, 21.762], [2.527, 4.658, 18.049], [3.874, 9.694, 17.91], [1.216, 6.427, 18.035], [4.026, 2.849, 14.773], [5.145, 6.334, 19.42], [9.187, 0.237, 18.286], [0.985, 1.086, 19.9], [8.249, 4.559, 23.574], [10.36, 6.286, 19.493], [5.39, 2.81, 21.568], [3.001, 8.06, 23.576], [9.267, 4.592, 19.698], [1.313, 8.09, 19.942], [0.139, 2.808, 21.564], [9.394, 2.808, 23.151], [2.998, 4.56, 23.579], [2.195, 8.175, 16.151], [5.44, 4.558, 23.524], [9.397, 9.808, 23.155], [6.748, 1.06, 19.957], [9.394, 6.308, 23.152], [0.192, 1.06, 23.524], [7.738, 4.69, 18.11], [1.557, 4.559, 22.051], [2.671, 9.81, 21.764], [8.77, 3.165, 14.352], [5.393, 6.308, 21.567], [8.532, 2.654, 18.317], [6.812, 9.84, 17.982], [9.304, 8.437, 16.645], [8.251, 1.061, 23.579], [4.144, 9.809, 23.153], [6.807, 1.059, 22.053], [6.063, 1.835, 17.731], [0.004, 9.725, 19.504], [7.934, 8.071, 18.046], [4.001, 4.517, 19.615], [2.668, 2.81, 21.766], [2.672, 6.308, 21.765], [5.055, 2.797, 19.411], [5.441, 1.061, 23.526], [1.557, 1.058, 22.05], [2.627, 8.072, 18.205], [1.126, 2.799, 17.811], [7.919, 9.81, 21.771], [1.559, 8.059, 22.05], [9.256, 8.071, 19.551], [8.25, 8.056, 23.578], [0.192, 8.06, 23.523], [6.807, 4.559, 22.05], [1.278, 4.523, 19.809], [5.562, 2.765, 15.955], [-0.082, 2.914, 19.393], [6.634, 6.516, 18.022], [6.287, 6.483, 12.532], [8.741, 6.039, 13.183], [6.529, 4.457, 19.748], [6.555, 8.119, 19.934], [3.896, 9.276, 14.451], [10.266, 8.877, 13.355], [10.148, 10.406, 15.953], [1.15, 9.619, 14.315], [0.175, 6.456, 16.05], [1.783, 4.778, 16.115], [2.295, 0.515, 15.942], [9.138, 6.124, 17.751], [4.65, 8.077, 12.972], [10.289, 2.101, 15.016], [2.564, 0.988, 18.155], [1.992, 2.795, 15.348], [7.572, 1.047, 18.364], [7.4, 4.189, 12.848], [9.086, 9.8, 14.221], [7.727, 9.178, 10.342]]}, "notes_on_the_results": {"known_limit": "Where our DFT code holds a lanthanide's 4f shell in the core, it uses pslibrary's PAW files with an added f projector. That projector was set by agreement with VASP, so a repeat in VASP isn't wholly independent. "}, "run_times": ["melt and quench of 2 cells with the learned potential PET-MAD, 64 runs (165 atoms): 2,125 to 6,753 s each on 4 vCPUs (AMD EPYC, Intel Xeon).", "r²SCAN relaxation in our DFT code, 128 runs (165 atoms): 125 to 867 s each on 16 vCPUs (AMD EPYC, Intel Xeon).", "HSE06 single point in our DFT code, 4 runs (165 atoms): 452 to 1,089 s each on 16 vCPUs (AMD EPYC, Intel Xeon)."]}